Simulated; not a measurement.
{"formula": "Ti3CrNi12", "space_group": "P4/mmm", "property": "electric field gradients and quadrupole couplings", "method": {"name": "r²SCAN", "program": "our DFT code", "known_error": "In our tests on 74 crystals, none a known magnet or with a U, 83 quadrupole couplings lay typically 10% from the measured ones, but small ones can be far off, and in four salts with nearly degenerate d orbitals Fe's Mössbauer splittings were mostly 1.6 to 3 times too large."}, "notes": ["The gradients are for atoms at rest. Vzz is the tensor's principal value of largest size. A coupling is the size of eQVzz/h, for the isotope's tabulated quadrupole moment Q (Stone, IAEA, INDC(NDS)-0833, 2021). A site's number counts its element's sites in the structure's order.", "The gradients are those of the magnetic state, whose order, uneven filling of the orbitals or slight distortion can give a site a gradient or an asymmetry that the structure's symmetry forbids. Where it makes a site's atoms differ, the largest is given. An NQR line leaves out the hyperfine field of that order, which would split it.", "The remaining notes are on the crystal's structure and ground state.", "r²SCAN puts the magnetic metals Cr, Fe and Co too low in energy beside many of their compounds, so one that has been made can seem unstable, most of all where that element is among its competing phases.", "r²SCAN can give a metal moments that are too large, or that the real one lacks, and can choose the wrong order."], "caution": "Some of these results are doubtful; see the notes after them.", "values": {"sites": {"Ti1": {"Vzz_1e21_V_per_m2": -0.02}, "Ti2": {"Vzz_1e21_V_per_m2": -0.05, "asymmetry": 0.0, "Vzz_axis": "along c", "isotope": "49Ti", "quadrupole_coupling_size_MHz": 0.284, "highest_NQR_line_MHz": 0.061}, "Cr": {"Vzz_1e21_V_per_m2": null}, "Ni1": {"Vzz_1e21_V_per_m2": -3.62, "asymmetry": 0.0, "isotope": "61Ni", "quadrupole_coupling_size_MHz": 14.2, "highest_NQR_line_MHz": 7.09}, "Ni2": {"Vzz_1e21_V_per_m2": -1.77, "asymmetry": 0.0, "isotope": "61Ni", "quadrupole_coupling_size_MHz": 6.93, "highest_NQR_line_MHz": 3.47}, "Ni3": {"Vzz_1e21_V_per_m2": -3.69, "asymmetry": 0.0, "isotope": "61Ni", "quadrupole_coupling_size_MHz": 14.5, "highest_NQR_line_MHz": 7.23}, "Ni4": {"Vzz_1e21_V_per_m2": -3.48, "asymmetry": 0.06, "isotope": "61Ni", "quadrupole_coupling_size_MHz": 13.6, "highest_NQR_line_MHz": 6.82}, "Ni5": {"Vzz_1e21_V_per_m2": -2.39, "asymmetry": 0.07, "isotope": "61Ni", "quadrupole_coupling_size_MHz": 9.36, "highest_NQR_line_MHz": 4.68}}}, "structure": {"cell": {"a": 3.562, "c": 14.256}, "sites": [["Ti", "1a", 0, 0, 0], ["Ti", "2g", 0, 0, 0.2524], ["Cr", "1b", 0, 0, 0.5], ["Ni", "1c", 0.5, 0.5, 0], ["Ni", "1d", 0.5, 0.5, 0.5], ["Ni", "2h", 0.5, 0.5, 0.2502], ["Ni", "4i", 0, 0.5, 0.1251], ["Ni", "4i", 0, 0.5, 0.3757]], "relaxed_in": "r²SCAN", "starting_structure": "a calculated one from the Alexandria database"}, "ground_state": {"method": "r²SCAN", "program": "our DFT code", "energy_above_hull_meV_per_atom": 23, "magnetic_order": "ferromagnetic", "kind_of_order_is_decided_in_this_method": false}, "notes_on_the_results": {"notes": ["In 10²¹ V/m², Vzz comes out as +0.15 (asymmetry 0.00) at Cr. That isn't given as a value, since it changes much with the k-points.", "The gradient at Ni1, Ni2, Ni3, Ni4 and Ni5 is less sure than the known error says. In our repeats of gradients over 0.3 × 10²¹ V/m² that passed our other checks, our DFT code's and VASP's sizes differed by over a quarter at 17 of 48 sites of Ni and 12 of 44 of Ir, against 4% of all others.", "At Ni1, Ni2, Ni3, Ni4 and Ni5, a coarser mesh of k-points may change the gradient by up to a quarter, or by 0.04 × 10²¹ V/m² where it is small.", "At Ti1 the asymmetry comes out as 0.00, with Vzz along c, and 49Ti's coupling and highest NQR line as 0.14 and 0.03 MHz. Only Vzz is given as a value, and it shows only that the gradient is near zero, since in a metal so small a one may be mostly the k-mesh's noise.", "The remaining notes are on the crystal's structure and ground state.", "The magnetic order is undecided, since the lowest states are too close to rank with confidence."]}, "run_times": {"this_property": ["Our DFT code, r²SCAN single point with electric field gradients, 2 runs (16 atoms, spin-polarised): 48 s (484 k-points) and 74 s (972 k-points) on 16 vCPUs (AMD EPYC)."]}}